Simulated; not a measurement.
{"formula": "Ni2Si", "space_group": "Pnma", "property": "lattice thermal conductivity", "of": {"temperature_K": 300}, "method": {"name": "the phonons' Boltzmann equation with three-phonon, four-phonon and isotope scattering but none by electrons, and wave-like tunnelling between branches, on forces from r²SCAN", "program": "The DFT code, phono3py 4.13 and FourPhonon 1.3, with our own scripts for the force constants", "known_error": "In our test on six metals, against the lattice's part in published calculations that have the electrons' scattering, three came within 15% and three were about 2 to 4 times too high, and four carbides and nitrides that we checked for their high values were 4 to 9 times too high."}, "notes": ["The conductivity is a mean over directions, for the perfect lattice as it is at 0 K, whether or not that survives to this temperature.", "The force constants were fitted to the forces in 118 randomly displaced supercells, without the long-range forces of Born charges, which need a gap.", "In r²SCAN the crystal has no gap, or one of under 0.1 eV. Heat that electrons carry, which is most of a good metal's, is left out, and so is their scattering of phonons. In our test, InAs, InSb and black phosphorus, whose calculated gaps are under 0.1 eV, came within 13% of their measured conductivities. Cu, TiC and θ-TaN came within 15% of the lattice's part in published calculations that have that scattering, but W was 4 times as high. Al was about 2 to 3.5 times as high as published even without it.", "The strongest bonds set the cubic forces' share, which says little of a loosely held atom.", "The carriers' medians are weighted by the heat that each mode carries, and that of the free path needn't be the product of the other two. These medians follow whichever modes still carry the heat, so more scattering can raise them.", "Branches are counted from the lowest at each wavevector.", "The phonons' mesh has 693 wavevectors, and a listed mode's share of the heat is that of all its equivalent wavevectors together. The modes nearest Γ also stand for the longer waves that the mesh misses, so their shares, and those of the lowest frequencies, depend on the mesh.", "Tunnelling between branches is in the conductivity, and is left out of the shares of the heat and of the medians. Tunnelling isn't calculated again for any figure in grains, with one isotope or without four-phonon scattering.", "The grains' walls are taken to scatter every phonon.", "The heat capacity and the diffusivity too are the vibrations' alone.", "The supercells' electrons are smeared by 0.2 eV, which weakens any anomaly that comes from the Fermi surface.", "Wavevectors q are in the reciprocal axes of the conventional cell."], "structure": {"cell": {"a": 4.935, "b": 3.698, "c": 7.006}, "sites": [["Ni", "4c", 0.042, 0.25, 0.2058], ["Ni", "4c", 0.1707, 0.25, 0.56], ["Si", "4c", 0.2102, 0.25, 0.8857]], "relaxed_in": "r²SCAN", "starting_structure": "a measured one from the Crystallography Open Database"}, "values": {"conductivity_W_per_m_K": 4.6, "conductivity_by_axis_W_per_m_K": {"a": 3.8, "b": 5.7, "c": 4.4}, "isotopically_pure_conductivity_W_per_m_K": 4.7, "conductivity_in_100_nm_grains_W_per_m_K": 3.7, "lattice_thermal_diffusivity_mm2_per_s": 1.3, "isochoric_heat_capacity_MJ_per_m3_K": 3.44, "heat_carriers": {"median_free_path_nm": 12, "median_speed_km_per_s": 2.8, "median_lifetime_ps": 3.8, "percent_of_heat_capacity_that_carries_half_the_heat": 1.2}, "frequency_below_which_heat_is_carried_cm-1": {"50%": 83, "90%": 193}, "percent_of_heat_by_frequency_cm-1": {"0 to 50": 23, "50 to 75": 23, "75 to 100": 11, "100 to 125": 15, "125 to 150": 9, "150 to 175": 5, "175 to 200": 5, "200 to 225": 3, "225 to 250": 3, "over 250": 2}, "percent_of_heat_by_branch": {"1": 17, "2": 19, "3": 28, "4": 6, "5": 7, "6": 3, "7 to 36": 20}, "modes_that_carry_the_most_heat": [{"branch": 3, "at": "q = (0, 1/11, 0)", "equivalent_wavevectors": 2, "frequency_cm-1": 57, "speed_km_per_s": 6.8, "lifetime_ps": 24, "percent_of_heat": 4.9}, {"branch": 3, "at": "q = (0, 1/11, 1/7)", "equivalent_wavevectors": 4, "frequency_cm-1": 71, "speed_km_per_s": 6.3, "lifetime_ps": 12, "percent_of_heat": 3.5}, {"branch": 3, "at": "q = (0, 0, 1/7)", "equivalent_wavevectors": 2, "frequency_cm-1": 47, "speed_km_per_s": 6.7, "lifetime_ps": 21, "percent_of_heat": 3.3}, {"branch": 3, "at": "q = (1/9, 0, 0)", "equivalent_wavevectors": 2, "frequency_cm-1": 43, "speed_km_per_s": 5.4, "lifetime_ps": 23, "percent_of_heat": 2.8}, {"branch": 3, "at": "q = (1/9, 1/11, 1/7)", "equivalent_wavevectors": 8, "frequency_cm-1": 83, "speed_km_per_s": 5.8, "lifetime_ps": 6.3, "percent_of_heat": 2.6}, {"branch": 3, "at": "q = (1/9, 0, 1/7)", "equivalent_wavevectors": 4, "frequency_cm-1": 61, "speed_km_per_s": 5.8, "lifetime_ps": 11, "percent_of_heat": 2.5}, {"branch": 3, "at": "q = (1/9, 1/11, 0)", "equivalent_wavevectors": 4, "frequency_cm-1": 72, "speed_km_per_s": 6.2, "lifetime_ps": 8.0, "percent_of_heat": 2.2}, {"branch": 2, "at": "q = (1/9, 1/11, 1/7)", "equivalent_wavevectors": 8, "frequency_cm-1": 43, "speed_km_per_s": 3.3, "lifetime_ps": 10, "percent_of_heat": 1.4}], "heat_capacity_weighted_anharmonic_linewidth_percent_of_frequency": 2.3, "cubic_forces_at_classical_thermal_displacements_percent_of_harmonic": 18, "four_phonon_percent_of_heat_carrying_phonons_scattering": 7, "tunnelling_percent_of_conductivity": 8}, "measured": ["Measured: thermal conductivity 25 W/(m K) (298 K)."], "ground_state": {"method": "r²SCAN", "program": "dft", "energy_above_hull_meV_per_atom": 0, "magnetic_order": "none"}, "notes_on_the_results": {"notes": ["The conductivity would be 7% higher without four-phonon scattering, and unchanged in the relaxation-time approximation.", "Our own correction for the longest sound waves, which phono3py's mesh samples poorly, gives 12% of the conductivity.", "A separate calculation of its harmonic spectrum, by frozen waves, found no imaginary mode at its own wavevectors."]}, "run_times": {"this_property": ["Drawing of randomly displaced supercells: 3 s on 4 vCPUs (Intel Xeon).", "r²SCAN single point, 122 runs: from 21 s (36 atoms, 36 k-points) to 2.7 min (60 atoms, 4×4×4 k-mesh) on 16 vCPUs, summing to 2.2 h.", "phono3py and FourPhonon, phonon Boltzmann transport with three-phonon scattering and randomly sampled four-phonon processes, after a fit of force constants to given forces (12 atoms, 693 three-phonon q-points): 3.5 min on 16 vCPUs (AMD EPYC).", "Together these used 36 vCPU-hours."]}}